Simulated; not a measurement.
{"formula": "Ba2CuScO4", "space_group": "P4/mmm", "property": "elastic stiffness", "method": {"name": "r²SCAN, from the stresses under strains of about 1% with the atoms relaxed, at 0 K", "program": "dft", "known_error": "In our tests of r²SCAN on semiconductors and insulators without moments, the bulk modulus was typically 6% from the measured one (167 crystals), and the shear modulus 4%, mostly too high (57)."}, "notes": ["The constants are the independent ones, in Voigt's notation, with x along a and y in the plane of a and b.", "The first three moduli are a polycrystal's, as Hill's means of Reuss's and Voigt's bounds, and they give the sound speeds and the Debye temperature. The hydrostatic bulk modulus is a single crystal's, in the limit of zero pressure. The minimum conductivity is Cahill's estimate of what vibrations alone would carry in the same solid fully disordered, at high temperature, and isn't the crystal's.", "An elastically stable crystal can still have unstable vibrations.", "The remaining notes are on the crystal's structure and ground state.", "r²SCAN puts Cu's and Ag's filled d levels too high, so such a compound's gap is typically 0.8 to 1.5 eV too narrow, and can close."], "caution": "Some of these results are doubtful; see the notes after them.", "structure": {"cell": {"a": 4.132, "c": 7.957}, "sites": [["Ba", "2g", 0, 0, 0.2675], ["Cu", "1c", 0.5, 0.5, 0], ["Sc", "1d", 0.5, 0.5, 0.5], ["O", "2e", 0, 0.5, 0.5], ["O", "2h", 0.5, 0.5, 0.2244]], "relaxed_in": "r²SCAN", "starting_structure": "a calculated one from the Materials Project"}, "values": {"bulk_modulus_GPa": 97.3, "shear_modulus_GPa": 38.8, "young_modulus_GPa": 103, "poisson_ratio": 0.32, "elastically_stable": true, "elastic_constants_GPa": {"C11": 179, "C12": 56.0, "C13": 49.3, "C33": 209, "C44": 17.1, "C66": 62.1}, "density_g_per_cm3": 5.47, "hydrostatic_bulk_modulus_GPa": 97.2, "bulk_modulus_bounds_GPa": [97.2, 97.4], "shear_modulus_bounds_GPa": [30.8, 46.8], "universal_anisotropy_index": 2.6, "bulk_over_shear_modulus": 2.51, "young_moduli_along_x_y_z_GPa": [156, 156, 188], "linear_compressibilities_along_x_y_z_per_TPa": [3.6, 3.6, 3.09], "longitudinal_sound_speed_km_per_s": 5.22, "transverse_sound_speed_km_per_s": 2.66, "mean_sound_speed_km_per_s": 2.98, "debye_temperature_K": 346, "minimum_lattice_thermal_conductivity_W_per_m_K": 0.89}, "ground_state": {"method": "r²SCAN", "program": "dft", "energy_above_hull_meV_per_atom": 0, "magnetic_order": "none"}, "notes_on_the_results": {"notes": ["The crystal is so anisotropic that its polycrystal's shear modulus, and what follows from that, is only a rough guide."]}, "run_times": {"this_property": ["r²SCAN relaxation in a fixed cell for the elastic constants, 5 runs (8 atoms, 128 k-points): from 13 s (2 steps) to 27 s (5 steps) on 4 vCPUs (AMD EPYC), summing to 98 s."]}}